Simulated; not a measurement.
{"material": "amorphous SiO₂/largely crystalline HfO₂ with an oxide layer of 75% B and 25% Ti", "family": "dipole layers between amorphous silica and largely crystalline hafnia", "design": {"dopant": "B", "codopant": "Ti", "share": 25}, "added_cations_1e14_per_cm2": {"B": 5.44, "Ti": 1.81}, "method": "Learned potentials made this structure. NEP89 quenched the two films, and PET-MAD relaxed them, and then, with every mass set to 25 u, melted the middle of the stack at 5000 K, held it at 3200 K for 4.5 ps, cooled it to 1400 K in 9 ps and then to 100 K, and relaxed it. r²SCAN at 500 eV (PAW, Γ point, dipole correction) then relaxed it for up to 12 steps, towards 0.12 eV/Å. Atoms tagged 0 stayed where the potentials put them, and those tagged 2 moved as one body. The undoped stacks' and crystalline oxides' values were calculated beforehand in the DFT code, with the same PAW files. A threshold shift is the vacuum step of a blank, which is the same stack with a layer of HfO₂, less this stack's.", "check_against_measurements": "This method missed its check: for six elements, differences between mean shifts were 0.32 V off, where 0.25 was allowed and predicting no change gives 0.44. That supports a large change's direction, and not its size. The other quantities are unchecked. No measured shift was compared for B. Measured with Ti alone, in other stacks: about +0.25 V for 1 nm of its oxide (Maeng et al., Applied Physics Letters 96, 082905, 2010).", "limits": "There is no silicon channel, gate metal or fixed charge, and the layer was put at the interface by hand. The potentials have no explicit long-range electrostatics. PET-MAD's energies favour large dipoles more than r²SCAN's do, so it probably exaggerates differences between layers. The slab's free faces can set its gap. The melt's height is fixed by an assumed volume for each oxide, which the added thickness mostly repeats.", "note": "This is one small glass. Its step scatters from glass to glass by 0.6 to 1.2 V, depending on the layer, so only the mean of many is a prediction. A state's shares are as the DFT code divides it among the atoms, and another division would give other shares.", "zero_of_the_shifts": "The blank only adds HfO₂ to HfO₂, which should shift nothing, yet its vacuum step lies 0.26 ± 0.05 V from that of the stack with no layer, for an unknown cause. So the zero of these shifts is unsure by about that much, and those from the blank were mostly more negative than the measured ones. This layer's mean shift is negative from the blank and positive from the stack with no layer, so the calculation doesn't show which way it moves a threshold.", "threshold_shift_of_all_cells_V": {"mean": -0.088, "standard_error": 0.072, "cells": 128, "mean_from_the_stack_with_no_layer": 0.177}, "r2SCAN": {"vacuum_step_hafnia_less_silica_eV": -1.509, "slab_gap_eV": 3.155, "highest_filled_state_shares": {"Si": 0.0, "O": 0.95, "Hf": 0.05, "B": 0.0, "Ti": 0.0}, "lowest_empty_state_shares": {"Si": 0.0, "O": 0.19, "Hf": 0.01, "B": 0.01, "Ti": 0.79}, "threshold_shift_V": -0.633, "largest_force_left_eV_per_angstrom": 0.064, "dopants": {"B": {"effective_coordination_number": 2.98, "oxygen_bond_angstrom": 1.377, "share_of_its_oxygens_on_Si": 0.29, "share_of_its_oxygens_on_Hf": 0.59}, "Ti": {"effective_coordination_number": 4.6, "oxygen_bond_angstrom": 1.888, "share_of_its_oxygens_on_Si": 0.11, "share_of_its_oxygens_on_Hf": 0.78}}, "Si_O_Si_bridges": 42, "oxygens_on_one_Si": 12, "O_O_bonds": 0}, "structure_from_the_learned_potentials": {"cell_angstrom": [10.5, 10.5, 29.0], "elements": "Si Si O O O Si O Si Si O O Si O O Si O O O O O O Si O O Si Si Si Si O O O Si O O O O Si O Si O O O O O Si O O O Si O O Si O Si O O Si O O O Si O Si O O O O O Si O Si O Hf O Hf O O O O O O O O O Hf Hf Hf Hf O O O O O O O Hf Hf Hf O O O O O Hf Hf O O O O Hf O Hf O O O Hf O Hf Hf O Hf O O Hf O O O O Hf Hf Hf O Hf O O O O O Hf O Hf O O O O O O O B O O O B O Ti B O B O O B Ti O O B", "tags": "110100111011100001001011010000100110001000000011011111000101111100111011111111111121212121222112112221222221222212122122121212212121112121111222111111111111111111111", "positions_angstrom": [[7.688, 4.046, 13.642], [5.86, 7.637, 9.697], [6.332, 1.3, 5.312], [2.318, 5.681, 10.268], [5.314, 8.679, 8.519], [4.929, 1.329, 6.166], [7.584, 2.454, 13.251], [8.425, 2.602, 10.076], [1.99, 9.717, 13.704], [9.841, 3.925, 7.039], [6.989, 2.307, 10.747], [10.5, 4.984, 13.767], [0.388, 3.476, 14.208], [1.359, 10.039, 5.559], [8.41, 9.022, 7.506], [3.289, 8.158, 5.739], [5.456, 6.79, 6.535], [8.996, 4.859, 13.14], [3.045, 9.826, 7.752], [9.927, 9.384, 7.077], [4.624, 6.675, 10.138], [8.284, 3.799, 7.501], [1.105, 5.675, 12.747], [9.638, 2.884, 11.141], [10.483, 0.13, 6.204], [1.934, 10.284, 10.62], [7.74, 1.018, 6.086], [6.879, 6.454, 7.23], [4.402, 2.863, 6.246], [0.426, 1.409, 7.074], [1.478, 1.291, 10.839], [3.821, 6.833, 6.518], [3.861, 0.31, 5.475], [4.0, 7.876, 17.869], [2.944, 6.239, 15.365], [8.003, 7.577, 6.901], [0.567, 2.962, 7.465], [3.082, 6.84, 7.996], [0.686, 2.657, 10.647], [7.867, 2.301, 7.073], [8.279, 9.181, 9.098], [9.19, 0.723, 5.333], [6.716, 6.516, 8.849], [3.444, 5.372, 5.892], [4.472, 10.071, 8.525], [1.948, 3.514, 6.891], [8.357, 10.156, 17.04], [3.512, 10.263, 9.977], [2.856, 9.693, 6.121], [0.394, 9.73, 10.041], [10.459, 5.95, 15.059], [3.532, 5.874, 9.215], [6.438, 8.557, 10.929], [4.897, 4.082, 13.094], [8.104, 3.951, 9.092], [0.556, 2.949, 9.083], [3.469, 4.04, 6.841], [2.104, 9.637, 12.095], [7.447, 10.14, 6.868], [8.868, 8.951, 14.238], [3.534, 4.773, 15.746], [5.054, 2.524, 12.579], [2.21, 5.024, 11.752], [0.809, 8.65, 14.15], [3.98, 4.497, 8.346], [5.157, 0.792, 7.699], [1.651, 3.559, 11.518], [6.326, 0.173, 12.12], [6.492, 1.811, 12.216], [7.414, 4.981, 6.805], [9.281, 10.122, 10.018], [8.97, 1.149, 9.461], [7.581, 6.637, 19.466], [0.651, 7.656, 18.229], [7.507, 1.315, 19.504], [4.208, 2.544, 18.096], [9.257, 0.281, 19.546], [9.264, 5.295, 19.593], [4.246, 4.875, 17.238], [5.967, 7.789, 20.04], [6.935, 0.842, 15.644], [9.295, 2.816, 19.947], [2.402, 9.542, 23.679], [1.439, 5.494, 17.537], [2.399, 2.858, 22.154], [2.444, 3.688, 18.128], [5.899, 8.107, 22.16], [7.874, 8.221, 15.855], [4.15, 6.704, 21.674], [7.6, 4.08, 15.278], [9.401, 9.538, 23.684], [7.649, 9.226, 21.867], [2.399, 1.482, 23.626], [5.896, 5.336, 19.493], [2.386, 2.312, 19.94], [4.152, 0.193, 23.251], [9.584, 9.089, 18.4], [0.756, 2.074, 15.483], [2.4, 6.733, 23.629], [0.65, 9.226, 21.864], [0.653, 6.705, 21.673], [9.361, 1.387, 15.716], [0.65, 3.976, 21.861], [5.9, 2.859, 22.154], [7.651, 0.192, 23.252], [2.397, 4.291, 23.68], [7.648, 6.706, 21.673], [8.046, 7.721, 17.833], [4.149, 1.455, 21.67], [7.65, 5.442, 23.253], [0.652, 1.454, 21.668], [9.4, 2.858, 22.154], [9.228, 7.952, 20.05], [5.901, 4.287, 23.683], [5.985, 0.149, 19.364], [4.149, 5.442, 23.255], [7.651, 1.454, 21.669], [1.214, 6.937, 16.199], [0.651, 5.442, 23.252], [9.4, 6.729, 23.627], [0.557, 1.425, 19.415], [4.15, 3.976, 21.866], [2.828, 5.197, 19.623], [9.4, 8.108, 22.158], [2.433, 7.707, 20.011], [4.153, 9.228, 21.862], [9.4, 1.478, 23.622], [6.379, 4.739, 12.928], [2.401, 8.109, 22.157], [4.341, 1.238, 19.606], [0.651, 0.193, 23.25], [1.007, 2.161, 17.577], [4.326, 6.665, 19.484], [0.604, 4.009, 19.249], [5.899, 9.536, 23.688], [1.599, 0.64, 14.394], [9.401, 4.289, 23.681], [0.864, 10.145, 18.537], [5.908, 3.774, 18.182], [5.928, 2.709, 20.06], [0.983, 6.124, 19.532], [5.901, 1.476, 23.621], [7.651, 3.976, 21.864], [5.897, 6.728, 23.629], [3.715, 4.892, 12.349], [7.326, 2.425, 17.914], [4.584, 4.173, 14.681], [7.399, 6.419, 15.374], [7.439, 5.22, 16.026], [2.236, 8.899, 16.538], [3.416, 9.13, 14.276], [7.244, 5.153, 17.377], [10.084, 8.761, 14.76], [4.616, 0.196, 16.254], [2.355, 8.89, 18.48], [5.916, 10.467, 15.864], [3.236, 10.183, 19.238], [7.072, 9.687, 11.48], [8.44, 9.907, 11.408], [10.064, 8.41, 16.132], [9.787, 4.045, 19.532], [3.985, 8.962, 15.98], [2.433, 3.562, 16.009], [6.057, 9.065, 15.646], [8.261, 0.713, 16.131]]}, "structure_after_r2SCAN": {"cell_angstrom": [10.5, 10.5, 29.0], "elements": "Si Si O O O Si O Si Si O O Si O O Si O O O O O O Si O O Si Si Si Si O O O Si O O O O Si O Si O O O O O Si O O O Si O O Si O Si O O Si O O O Si O Si O O O O O Si O Si O Hf O Hf O O O O O O O O O Hf Hf Hf Hf O O O O O O O Hf Hf Hf O O O O O Hf Hf O O O O Hf O Hf O O O Hf O Hf Hf O Hf O O Hf O O O O Hf Hf Hf O Hf O O O O O Hf O Hf O O O O O O O B O O O B O Ti B O B O O B Ti O O B", "tags": "110100111011100001001011010000100110001000000011011111000101111100111011111111111121212121222112112221222221222212122122121212212121112121111222111111111111111111111", "positions_angstrom": [[7.694, 3.927, 13.643], [5.856, 7.626, 9.692], [6.332, 1.3, 5.312], [2.321, 5.66, 10.271], [5.314, 8.679, 8.519], [4.929, 1.329, 6.166], [7.584, 2.343, 13.234], [8.462, 2.593, 10.066], [2.054, 9.555, 13.672], [9.841, 3.925, 7.039], [7.027, 2.262, 10.716], [10.528, 4.823, 13.764], [0.439, 3.316, 14.19], [1.359, 10.039, 5.559], [8.41, 9.022, 7.506], [3.289, 8.158, 5.739], [5.456, 6.79, 6.535], [9.016, 4.723, 13.168], [3.045, 9.826, 7.752], [9.927, 9.384, 7.077], [4.618, 6.668, 10.132], [8.284, 3.799, 7.501], [1.111, 5.527, 12.735], [9.662, 2.902, 11.14], [10.483, 0.13, 6.204], [1.924, 10.226, 10.606], [7.74, 1.018, 6.086], [6.879, 6.454, 7.23], [4.402, 2.863, 6.246], [0.426, 1.409, 7.074], [1.38, 1.201, 10.866], [3.821, 6.833, 6.518], [3.861, 0.31, 5.475], [4.099, 7.595, 17.837], [3.006, 6.002, 15.343], [8.003, 7.577, 6.901], [0.567, 2.962, 7.465], [3.082, 6.84, 7.996], [0.697, 2.618, 10.638], [7.867, 2.301, 7.073], [8.279, 9.181, 9.098], [9.19, 0.723, 5.333], [6.716, 6.516, 8.849], [3.444, 5.372, 5.892], [4.472, 10.071, 8.525], [1.948, 3.514, 6.891], [8.448, 9.954, 17.037], [3.503, 10.26, 9.97], [2.856, 9.693, 6.121], [0.41, 9.64, 10.008], [10.497, 5.776, 15.068], [3.528, 5.867, 9.212], [6.47, 8.503, 10.926], [4.925, 3.988, 13.036], [8.104, 3.951, 9.092], [0.556, 2.949, 9.083], [3.469, 4.04, 6.841], [2.122, 9.538, 12.063], [7.447, 10.14, 6.868], [8.973, 8.755, 14.224], [3.61, 4.542, 15.722], [5.065, 2.453, 12.475], [2.246, 4.948, 11.73], [0.913, 8.464, 14.142], [3.98, 4.497, 8.346], [5.157, 0.792, 7.699], [1.763, 3.464, 11.449], [6.343, 0.112, 12.081], [6.507, 1.741, 12.163], [7.414, 4.981, 6.805], [9.308, 10.086, 10.019], [9.029, 1.129, 9.484], [7.703, 6.325, 19.374], [0.786, 7.39, 18.191], [7.644, 1.008, 19.431], [4.332, 2.275, 18.058], [9.396, -0.025, 19.526], [9.365, 4.969, 19.534], [4.354, 4.622, 17.201], [6.094, 7.457, 19.975], [7.018, 0.654, 15.649], [9.442, 2.496, 19.901], [2.539, 9.18, 23.63], [1.54, 5.224, 17.499], [2.537, 2.496, 22.104], [2.553, 3.402, 18.098], [6.036, 7.745, 22.11], [7.955, 8.048, 15.837], [4.287, 6.341, 21.624], [7.593, 3.931, 15.282], [9.538, 9.176, 23.634], [7.787, 8.863, 21.817], [2.536, 1.12, 23.576], [6.001, 5.003, 19.487], [2.52, 2.004, 19.894], [4.289, -0.17, 23.201], [9.713, 8.812, 18.37], [0.822, 1.893, 15.458], [2.537, 6.37, 23.579], [0.787, 8.863, 21.814], [0.79, 6.342, 21.623], [9.448, 1.195, 15.718], [0.787, 3.613, 21.811], [6.037, 2.497, 22.104], [7.788, -0.171, 23.202], [2.535, 3.928, 23.63], [7.786, 6.343, 21.623], [8.165, 7.495, 17.79], [4.286, 1.092, 21.62], [7.788, 5.08, 23.203], [0.79, 1.091, 21.618], [9.538, 2.496, 22.104], [9.379, 7.607, 19.99], [6.039, 3.924, 23.633], [6.115, -0.135, 19.224], [4.287, 5.08, 23.205], [7.789, 1.092, 21.619], [1.305, 6.704, 16.19], [0.788, 5.079, 23.202], [9.538, 6.367, 23.577], [0.702, 1.111, 19.374], [4.288, 3.614, 21.816], [2.936, 4.887, 19.586], [9.538, 7.746, 22.108], [2.558, 7.383, 19.973], [4.29, 8.866, 21.813], [9.537, 1.116, 23.572], [6.41, 4.646, 12.915], [2.538, 7.746, 22.107], [4.477, 0.935, 19.546], [0.788, -0.17, 23.2], [1.121, 1.883, 17.536], [4.443, 6.337, 19.438], [0.735, 3.72, 19.222], [6.037, 9.174, 23.638], [1.668, 0.466, 14.384], [9.538, 3.926, 23.631], [1.006, 9.855, 18.501], [6.032, 3.485, 18.146], [6.063, 2.378, 20.008], [1.082, 5.834, 19.48], [6.038, 1.114, 23.571], [7.788, 3.614, 21.814], [6.035, 6.365, 23.579], [3.754, 4.843, 12.328], [7.494, 2.197, 17.885], [4.63, 3.973, 14.624], [7.397, 6.262, 15.392], [7.471, 5.07, 16.04], [2.356, 8.655, 16.515], [3.49, 8.97, 14.226], [7.339, 4.976, 17.403], [10.187, 8.563, 14.752], [4.689, 0.003, 16.241], [2.506, 8.592, 18.467], [5.997, 10.281, 15.862], [3.353, 9.872, 19.294], [7.105, 9.63, 11.462], [8.473, 9.854, 11.41], [10.17, 8.214, 16.124], [9.916, 3.733, 19.49], [4.072, 8.77, 15.918], [2.52, 3.319, 15.977], [6.139, 8.891, 15.636], [8.346, 0.522, 16.135]]}, "run_times": ["melt and quench of 2 cells with the learned potential PET-MAD, 64 runs (165 atoms): 2,406 to 5,073 s each on 4 vCPUs (AMD EPYC, Intel Xeon).", "r²SCAN relaxation, 128 runs (165 atoms): 118 to 1,093 s each on 16 vCPUs (AMD EPYC, Intel Xeon).", "HSE06 single point, 4 runs (165 atoms): 463 to 652 s each on 16 vCPUs (AMD EPYC, Intel Xeon)."]}